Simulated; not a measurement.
{"formula": "Ba2MgUS6", "space_group": "P2_1/c", "property": "effective masses", "method": {"name": "r²SCAN+rVV10 without spin–orbit coupling or phonons, as the bare bands' conductivity masses, averaged over each edge's carriers at 300 K", "program": "The DFT code and BoltzTraP2 26.3.1"}, "notes": ["A carrier's mass is the harmonic mean over directions.", "The distance to the next band is the least at one k-point, among the states within 0.1 eV of the edge.", "A density-of-states mass gives the effective density of states at 300 K, and can lie under the conductivity mass where a band isn't parabolic.", "Spin–orbit coupling splits a degenerate valence top, and can make the holes' density-of-states mass lighter.", "Values are capped at 50 mₑ. A heavier mass is only rough, and the interpolation's noise can make it far too light.", "In reality an actinide's 5f bands are much changed by spin–orbit coupling and by correlation, which are left out, so the figures for any edge that is made of them are only a rough guide.", "Coordinates of k are in the reciprocal axes of the conventional cell.", "The remaining notes are on the crystal's structure and ground state.", "With spin–orbit coupling a gap in r²SCAN+rVV10 is usually too narrow, so it needn't be nearer the real one than the gap without."], "caution": "Some of these results are doubtful; see the notes after them.", "structure": {"cell": {"a": 7.067, "b": 7.105, "c": 12.247, "beta": 125.08}, "sites": [["Ba", "4e", 0.2395, 0.0425, 0.7482], ["Mg", "2a", 0, 0, 0], ["U", "2d", 0.5, 0, 0.5], ["S", "4e", 0.1824, 0.2119, 0.4672], ["S", "4e", 0.2576, 0.7139, 0.4685], ["S", "4e", 0.3134, 0.0041, 0.2511]], "relaxed_in": "r²SCAN+rVV10", "starting_structure": "a calculated one from the Alexandria database"}, "values": {"electron_mass_mₑ": "over 50", "electron_masses_by_direction_mₑ": {"at 5° from c": "over 50", "along b": "over 50", "at 5° from the normal to the bc plane": "over 50"}, "electron_density_of_states_mass_mₑ": 37, "effective_density_of_conduction_states_at_300_K_per_cm3": 5.5e+21, "conduction_bottom_at": "zone-boundary point k = (0.5, 0, 0)", "distance_to_the_next_conduction_band_eV": 0.0, "hole_mass_mₑ": 2.3, "hole_masses_by_direction_mₑ": {"at 7° from the normal to the ab plane": 1.7, "at 7° from a": 2.7, "along b": 2.9}, "hole_density_of_states_mass_mₑ": 5.6, "effective_density_of_valence_states_at_300_K_per_cm3": 3.3e+20, "valence_top_at": "zone-boundary point k = (0.5, 0.5, −0.5)", "distance_to_the_next_valence_band_eV": 0.0}, "ground_state": {"method": "r²SCAN+rVV10", "program": "dft", "energy_above_hull_meV_per_atom": 0, "magnetic_order": "none"}, "notes_on_the_results": {"notes": ["The conduction band comes within 0.02 eV of its bottom at the zone-boundary point k = (0.5, 0.5, −0.5) too.", "Electrons, whose edge lies at the zone-boundary point k = (0.5, 0, 0): 480 mₑ at 5° from c, 930 along b and 1700 at 5° from the normal to the bc plane, with a harmonic mean of 800. Their band comes within 0.02 eV of that edge at the zone-boundary point k = (0.5, 0.5, −0.5), where the gap counts as direct. Their density-of-states mass, with all bands and valleys, is 36.6 mₑ. At the edge's own wavevector, the next band lies 0.01 eV higher. Among the states within 0.1 eV of the edge, that vertical distance falls to zero.", "Two bands meet at the valence top, to within 5 meV.", "HSE06 puts a band edge in another valley, so the masses may differ from these.", "The gap of these bands, 1.04 eV, is well under HSE06's with spin–orbit coupling, 1.82, so their edges may be other states than the real ones, or have other shapes.", "The remaining notes are on the crystal's structure and ground state.", "At its size, the gap in r²SCAN+rVV10 is typically 20 to 40% too narrow, by our tests, and can be under half the real one."], "on_the_method": {"known_error": "We have no test on bands as narrow as its electrons', whose masses depend strongly on the functional, and whose real carriers often hop as small polarons."}}, "run_times": {"this_property": ["r²SCAN+rVV10 single point with band energies, 6 runs (20 atoms, 24 k-points): from 10 s (bands at 58 k-points) to 48 s (bands at 320 k-points) on 16 vCPUs, summing to 2.6 min.", "r²SCAN+rVV10 single point with band energies (20 atoms, 24 k-points, bands at 1 k-point): 22 s on 4 vCPUs (Intel Xeon).", "BoltzTraP2, band interpolation and Boltzmann transport (20 atoms, 14 bands, 551 irreducible k-points): 14 s on 4 vCPUs (Intel Xeon).", "Together these used 43 vCPU-minutes."]}}